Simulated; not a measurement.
{"formula": "C6H7N3", "space_group": "P2_1/c", "property": "relaxed structure and formation energy", "method": {"name": "r²SCAN+rVV10", "program": "dft", "known_error": "On molecular and organic crystals with hydrogen in our tests, none with a Hubbard U, it put 14 formation energies 0.1 eV per atom below their measured enthalpies, and made volumes 5% too small, on average. Its competing phases and elements may have used any of our builds. Put on one zero, their energies agreed within 0.13 meV per atom in nine of ten, but about one magnetic run in fifty ended in another state."}, "notes": ["The hull is built from a list of measured and predicted phases of these elements, in the same method. Most of those were relaxed by a learned potential and then loosely by DFT, which in a few left the potential's cell as it was.", "The formation energy leaves out zero-point energy, which matters with so much hydrogen.", "The cohesive energy is relative to free atoms, and not to free molecules.", "An organic compound can lie far above the hull and still keep, since its bonds change only over high barriers.", "The groups are judged by their atoms' distances, and leave out bonds to metals.", "A label such as C1 counts that element's sites, in the structure's order.", "The formation energy is relative to graphite, H₂ molecules and N₂ molecules.", "Our list of phases has no other structure of this formula, so none was compared.", "In a crystal of molecules, the gap in r²SCAN+rVV10 was typically 35 to 45% narrower than by G₀W₀ in our tests."], "structure": {"cell": {"a": 3.814, "b": 15.291, "c": 10.613, "beta": 95.24}, "sites": [["C", "4e", 0.048, 0.1999, 0.3662], ["C", "4e", 0.1431, 0.1063, 0.8696], ["C", "4e", 0.1087, 0.5353, 0.829], ["C", "4e", 0.1471, 0.7268, 0.2463], ["C", "4e", 0.1765, 0.6897, 0.7999], ["C", "4e", 0.324, 0.6585, 0.3151], ["H", "4e", 0.0356, 0.6133, 0.5562], ["H", "4e", 0.1424, 0.009, 0.6465], ["H", "4e", 0.263, 0.0418, 0.8778], ["H", "4e", 0.2341, 0.0135, 0.2729], ["H", "4e", 0.3478, 0.1559, 0.8834], ["H", "4e", 0.2735, 0.55, 0.9156], ["H", "4e", 0.3304, 0.6857, 0.8908], ["N", "4e", 0.0485, 0.6151, 0.7551], ["N", "4e", 0.206, 0.1709, 0.4554], ["N", "4e", 0.4715, 0.6017, 0.3698]], "relaxed_in": "r²SCAN+rVV10", "before_relaxation": {"source": "a measured one from the Crystallography Open Database", "space_group": "P2_1/c", "cell": {"a": 4.037, "b": 15.564, "c": 10.85, "beta": 97.49}, "sites": [["C", "4e", 0.0281, 0.202, 0.3689], ["C", "4e", 0.0891, 0.1056, 0.8695], ["C", "4e", 0.1551, 0.5418, 0.831], ["C", "4e", 0.167, 0.7264, 0.2438], ["C", "4e", 0.2063, 0.693, 0.7964], ["C", "4e", 0.3335, 0.6576, 0.3127], ["H", "4e", 0.0423, 0.6253, 0.5684], ["H", "4e", 0.0542, 0.0206, 0.6483], ["H", "4e", 0.1386, 0.0457, 0.8821], ["H", "4e", 0.2599, 0.0017, 0.2868], ["H", "4e", 0.2939, 0.1377, 0.8759], ["H", "4e", 0.2981, 0.5562, 0.9059], ["H", "4e", 0.3302, 0.6914, 0.8749], ["N", "4e", 0.0967, 0.6182, 0.7531], ["N", "4e", 0.1838, 0.1772, 0.4572], ["N", "4e", 0.4645, 0.6014, 0.3659]]}}, "values": {"formation_energy_eV_per_atom": 0.06, "energy_above_hull_meV_per_atom": 278, "cohesive_energy_eV_per_atom": 4.75, "band_gap_eV": 3.39, "gap_is_direct": false, "least_direct_gap_eV": 3.4, "density_g_per_cm3": 1.31, "volume_Å3_per_atom": 9.63, "magnetic_order": "none", "covalent_groups_of_non_metals_per_formula_unit": {"C6H7N3": 1}, "dimensions_of_bonding": 0, "is_polar": false, "nearest_neighbours_Å": {"C–H": 1.08, "C–N": 1.16, "C–C": 1.4}, "neighbours": {"C1 and C6": "1 N at 1.16 Å and 1 C at 1.41 Å (N–C–C 175 to 179°)", "C2 and C3": "3 H at 1.09 Å and 1 N at 1.46 Å", "C4": "3 C (1 at 1.40 and 2 at 1.41 Å)", "C5": "1 H at 1.08 Å, 1 N at 1.31 Å and 1 C at 1.40 Å (N–C–C 129°)", "H1, H2, H3, H4, H5, H6 and H7": "1 C at 1.08 to 1.09 Å", "N1": "3 C (1 at 1.31 and 2 at 1.46 Å)", "N2 and N3": "1 C at 1.16 Å"}, "lowest_mixture_of_other_formulas": [{"formula": "NH3", "space_group": "P2_13", "share_of_atoms": 0.5, "formation_energy_eV_per_atom": -0.365, "structure_is_from": "the Materials Project"}, {"formula": "C", "share_of_atoms": 0.344}, {"formula": "C3H6N6", "space_group": "P2_1/c", "share_of_atoms": 0.156, "formation_energy_eV_per_atom": -0.23}], "energy_above_that_mixture_meV_per_atom": 278}, "measured": ["Measured at an unlisted temperature: a = 4.037 Å, b = 15.564 Å, c = 10.850 Å and β = 97.49° (Kant et al., Acta Crystallographica E, 2013; COD 2237525). The relaxed volume is 8.8% smaller. In the measured cell, the relaxed fractional coordinates put every atom but H within 0.22 Å of its measured place, and every H within 0.52 Å. A measured place of H is often rough, above all where it was found with X-rays, which hardly see H and put it too near the atom that it is bonded to.", "Measured: volume 9.64 Å³/atom (173 K, diffraction).", "Measured: volume 10.56 Å³/atom (293 K, diffraction)."], "notes_on_the_results": {"notes": ["DFT reaches this structure both by itself and after a learned potential has taken the relaxation's first steps. No distortion of lower symmetry was looked for, except any that an order of spins or orbitals brings, so the crystal may be unstable against one.", "Its volume ends 9% smaller than in the measured structure from which it began. The calculation leaves out thermal and zero-point expansion.", "The strongest bonds, judged by their lengths, form separate C₆H₇N₃ groups, and the shortest contact between those is H–N at 2.31 Å. Between atoms other than H it is C–N at 3.01 Å.", "No moments survive from a start with parallel spins.", "The band gap is indirect, from a point near k = (0.31, 0, 0.18) to the zone-boundary point k = (0.5, 0, 0). The least direct gap lies at the zone-boundary point k = (0.5, 0, 0). Here k is in the reciprocal axes of the conventional cell."]}, "run_times": {"relaxation_and_ground_state": ["The learned potential PET-MAD, first guess at the structure, which DFT may not use (64 atoms): 39 s on 4 vCPUs (AMD EPYC).", "r²SCAN+rVV10 single point, 2 runs (64 atoms, 16 k-points, spin-polarised): 15 s each on 16 vCPUs (AMD EPYC).", "r²SCAN+rVV10 relaxation, 5 runs (64 atoms): from 9 s (10 k-points, 3 steps) to 39 s (16 k-points, 16 steps) on 16 vCPUs, summing to 1.7 min.", "r²SCAN+rVV10 single point with band energies, 3 runs (64 atoms, 20 k-points): from 12 s (bands at 20 k-points) to 20 s (bands at 55 k-points) on 16 vCPUs (AMD EPYC), summing to 47 s.", "Together these used 50 vCPU-minutes."]}}